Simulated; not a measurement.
{"formula": "V3Si", "space_group": "Pm-3n", "property": "relaxed structure and ground state", "method": {"name": "LAK", "program": "VASP 6.6.1", "in_general": "The crystal is relaxed with density functional theory in VASP, a plane-wave PAW code, using LAK, a meta-GGA functional, with spin. DFT starts from a learned potential's guess (PET-MAD or PET-OMat) where that lies near the starting structure, and from the starting structure too where the guess goes far. A few collinear magnetic orders are tried wherever a moment survives, and the relaxation keeps the starting symmetry unless such an order lowers it. All this is at 0 K, for perfectly ordered crystals, without zero-point energy, spin–orbit coupling, a Hubbard U or long-range dispersion forces. VASP gives the energies, forces and stresses, and our own optimiser moves the atoms and the cell, with the stress corrected for the finite cutoff."}, "structure": {"cell": {"a": 4.737}, "sites": [["V", "6c", 0.25, 0, 0.5], ["Si", "2a", 0, 0, 0]], "relaxed_in": "LAK", "starting_structure": "a measured one from the Crystallography Open Database", "before_relaxation": {"space_group": "Pm-3n", "cell": {"a": 4.732}, "sites": [["V", "6c", 0.25, 0, 0.5], ["Si", "2a", 0, 0, 0]]}}, "values": {"volume_Å3_per_atom": 13.29, "density_g_per_cm3": 5.65, "formation_energy_eV_per_atom": -0.426, "band_gap_eV": 0.0, "magnetic_order": "antiferromagnetic", "net_spin_moment_μB_per_formula_unit": 0.0, "largest_atomic_spin_moment_μB": 0.7}, "measured": ["Measured at an unlisted temperature: a = 4.732 Å (Kitchingman et al., Journal of Applied Crystallography 12, 473, 1979; COD 2300555). The relaxed volume is 0.3% larger."], "notes_on_the_results": {"notes": ["Relaxed V₃Si: space group Pm-3n, 8 atoms in the primitive cell, 13.29 Å³ per atom, 5.65 g/cm³", "Neighbours: V has 10 V (2 at 2.37 and 8 at 2.90 Å) and 4 Si at 2.65 Å. Si has 12 V at 2.65 Å [icosahedron].", "Formation energy: −0.426 eV per atom, from bcc V (space group Im-3m, antiferromagnetic in LAK, unlike the real metal) and Si (space group Fd-3m).", "Magnetism: antiferromagnetic, with no net moment. Spins are opposed in all of the V–V pairs at 2.37 Å. The moments within atomic spheres, whose radii are about 0.4 of each atom's shortest bond and so grow with it, are V ±0.70 and 0.00 μB.", "This is the lowest state found from 11 collinear starts. On the structure relaxed from parallel spins, rougher runs with fewer k-points give the states these energies in meV per magnetic atom, by the share of V–V pairs that are opposed: this order (all at 2.36 Å and 2/3 at 4.73 Å), −0.4; parallel, 0; parallel with other moments on V, +0.3; 2/3 at 2.36 Å, half at 2.89 Å and none at 4.73 Å, +1.7. With each relaxed and with the full k-points, this state lies 7.4 meV per magnetic atom below parallel spins. The list leaves out further states, from +4.6 up. The atoms that count as magnetic here are 1/3 of the V.", "This order strains the crystal by up to 0.2%, which is averaged out in the structure above.", "Band gap (LAK): none, so it is a metal. The density of states at the Fermi level, averaged over about 0.1 eV, is 1.28 per eV per atom."]}, "run_times": {"this_calculation": ["VASP, LAK single point, 13 runs: from 85 s (8 atoms, 54 k-points, spin-polarised, light settings) to 45 min (16 atoms, 128 k-points, spin-polarised, light settings) on 4 vCPUs (AMD EPYC), summing to 2.2 h.", "VASP, LAK single point, 4 runs (spin-polarised): from 8.5 min to 42 min (both of those: 16 atoms, 128 k-points, light settings) on 16 vCPUs, summing to 75 min.", "The learned potential PET-OMat, finite-difference Hessian to precondition DFT's relaxation, 4 runs: from 7 s to 10 s (both of those: 8 atoms) on 4 vCPUs (Intel Xeon), summing to 35 s.", "VASP, LAK relaxation, 2 runs (8 atoms, 256 k-points, spin-polarised, 3 steps): 7.4 to 8.2 min each on 4 vCPUs (AMD EPYC).", "VASP, LAK relaxation, 2 runs (spin-polarised): 28 min (8 atoms, 256 k-points, 3 steps) and 90 min (16 atoms, 175 k-points, 5 steps) on 16 vCPUs.", "VASP, LAK single point with band energies (16 atoms, 250 k-points, bands at 77 k-points, spin-polarised): 41 min on 16 vCPUs (AMD EPYC).", "Together these used 72 vCPU-hours."]}}